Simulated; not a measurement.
{"film": "amorphous In–Ga oxide (In:Ga = 1:2)", "defect": "two H in an oxygen vacancy", "method": "Plane-wave PAW DFT in VASP 6.6.1, with the potentials In_d, Ga_d_GW, Zn, O and H, at 450 eV, in a periodic amorphous cell of about 72 metal atoms, made self-consistent at the one k-point (¼, ¼, ¼). Each run begins with a rough one in PBEsol, which in a charged cell gives a BRMIX warning, as it starts from neutral atoms. Every run is a single point at a structure that r²SCAN relaxed in our DFT code, in a cell that a learned potential had quenched. A defect's structure is a minimum from a search about one site. It needn't be the lowest there, nor its charge the stable one. The cell has one defect for about 100 O, and a uniform background cancels any charge. Its O are matched to the perfect film's by the least movement, which also names any vacant site, and a distance from the defect is from the nearest of that site and its H. r²SCAN and LAK are meta-GGAs, and HSE06 is a screened hybrid. A quadrupole coupling, as NMR sees it, is C_Q = eQV_zz/h, where V_zz is the largest principal value in size of the electric field gradient at the nucleus, with the atoms at rest and no spin. η is that tensor's asymmetry, from 0 to 1, and near 1 the sign of C_Q means little. Q is 2.85783 for ²H, −25.58 for ¹⁷O, 772 for ¹¹⁵In, 107 for ⁷¹Ga and 122 for ⁶⁷Zn, in mb (Pyykkö, Mol. Phys. 116, 1328, 2018), the last good to 8%. The cores are frozen, so their polarisation is left out. The atoms described are any H, any hydroxyl's O, the nearest metal to any H on metal and, where electrons are trapped, the nearby metal or pair of metals whose spheres gain most s electrons in r²SCAN. Beside an H, those must also match the metals that hold the electrons in our DFT code. If that leaves no O or no metal, the most changed one is added, which is that within 4 Å whose 1s level the defect moves most, up or down. In, Ga and Zn count as bonded to O within 2.65, 2.35 and 2.5 Å, and to H within 2.45, 2.2 and 2.25, and H to O within 1.3.", "film's_making": "The film is modelled by 8 cubic, periodic and stoichiometric cells of 180 atoms, with no surface and no hydrogen of their own. A learned potential cooled each from a melt, at 10 K/ps from 1,900 to 700 K, at no pressure. r²SCAN relaxed the cells to zero pressure, though a cube keeps a shear stress of about 1 GPa, and aged them: it put a vacancy (neutral, and +2) or a proton at each O, or a hydride beside each metal atom, relaxed, undid that and relaxed again, and kept any form that was over 0.04 eV lower with no O–O or metal–metal bond. A wider search can still find lower ones. A sputtered or ALD film isn't made so, and its structure may differ.", "known_errors": "Against PySCF's r²SCAN with all electrons in 11 small molecules, the gradients at In, Ga and Zn were on average 10 to 12% too small with the usual potentials, and 2 to 4% with semicore ones, which free the next s and p shells. With either they were about 4% too small at O, and 3% too large at H. In four cells of amorphous InGaZnO₄, semicore potentials raised In's by 10%, Ga's by 9% and Zn's by 4%. No value here is corrected for that. In five defects' cells with the usual potentials, a cutoff of 600 eV or four k-points moved an element's in r²SCAN by under 1% on average. No larger cell was tried, and no second code has repeated a film.", "lab_check": "Against seven measured couplings of Zn, Ga and O in crystalline oxides and hydroxides, r²SCAN's median miss was 20%, which misses our bar of 15%, LAK's 20% and HSE06's 18%. r²SCAN's were 20 to 26% too small at three Ga, 43% at the one Zn, and up to 17% too large at three O. With semicore potentials, which we tried afterwards, its median miss was 18%. We found none at In or H, or in a film.", "series": "Quadrupole couplings: pairs of H in oxygen vacancies in amorphous In–Ga oxide (In:Ga = 1:2)", "cell": {"name": "cell 2, site 166", "atoms_with_no_defect": "In24 Ga48 O108", "side_Å": 13.1, "film's_density_g/cm³": 5.82}, "charge": "0", "hydrogen_is": "two H on metals", "metals_about_the_vacant_site_in_the_perfect_film": "Ga4", "atoms_within_4_Å_of_the_defect_or_described_below,_by_their_numbers_in_this_cell,_xyz_in_Å": "the vacant site: 1.83 -0.47 -0.22; H 179: 0.00 0.00 0.00; H 180: 2.14 -0.51 -0.39; Ga 43: -1.09 -0.36 1.05; Ga 51: 2.30 1.06 0.14; Ga 55: 2.80 -2.04 -1.14; Ga 56: 0.37 0.02 -1.87; O 95: 0.94 -1.75 -1.90; Ga 48: 1.78 -1.61 1.79; O 103: 2.83 -0.06 1.89; O 82: -1.46 0.13 -1.89; O 140: 1.28 1.59 -1.42; O 113: 2.44 -2.81 0.57; O 88: 0.00 -1.42 2.13; O 74: 4.06 1.23 -0.41; O 118: 3.35 -0.70 -2.83; O 138: -1.57 1.15 1.99; O 107: 4.69 -1.68 -0.60; O 168: 1.41 2.02 1.42; O 142: -2.72 -1.18 0.78; Ga 42: 5.10 -0.11 0.33; In 23: -0.54 2.90 1.44; O 96: -1.12 3.05 -0.57; In 17: -2.49 1.89 -1.70; In 12: 4.64 0.92 -2.48; Ga 60: 0.30 3.14 -1.74; O 119: 3.21 -3.37 -2.46; Ga 31: 2.42 1.41 3.01; O 108: 0.59 0.48 -3.74; O 123: -1.36 -3.44 0.93; Ga 49: 2.36 0.18 -4.29; Ga 50: 0.60 -2.35 -3.59", "nuclei": [{"nucleus": "²H of atom 179", "is": "an H on metal", "neighbours_(and_how_many_O_each_metal_has)": "Ga at 1.56 Å (3 O), Ga at 1.91 Å (4 O); nearest O at 2.39 and 2.49 Å; H at 2.23 Å", "C_Q_MHz": {"r²SCAN": 0.097, "LAK": 0.101, "HSE06": 0.099}, "η": {"r²SCAN": 0.14, "LAK": 0.14, "HSE06": 0.14}}, {"nucleus": "²H of atom 180", "is": "an H on metal", "neighbours_(and_how_many_O_each_metal_has)": "Ga at 1.67 Å (4 O), Ga at 1.83 Å (5 O); nearest O at 2.29 and 2.42 Å; H at 2.23 Å", "C_Q_MHz": {"r²SCAN": 0.074, "LAK": 0.076, "HSE06": 0.077}, "η": {"r²SCAN": 0.08, "LAK": 0.08, "HSE06": 0.07}}, {"nucleus": "¹⁷O of atom 82", "is": "the most changed O within 4 Å", "neighbours_(and_how_many_O_each_metal_has)": "Ga at 1.83 Å (4 O), In at 2.05 Å (5 O), In at 2.14 Å (6 O)", "from_the_defect_Å": 2.39, "in_the_perfect_film": "Ga at 1.87 Å (5 O), Ga at 1.88 Å (4 O), In at 2.14 Å (6 O)", "moved_from_there_Å": 0.99, "in_the_perfect_film_in_r²SCAN": {"C_Q_MHz": 5.37, "η": 0.21}, "C_Q_MHz": {"r²SCAN": 5.39, "LAK": 5.09, "HSE06": 5.55}, "η": {"r²SCAN": 0.41, "LAK": 0.42, "HSE06": 0.42}}, {"nucleus": "⁷¹Ga of atom 43", "is": "the nearest metal to an H on metal", "neighbours": "O at 1.84, 1.85 and 1.87 Å; H at 1.56 Å; nearest metal Ga at 2.96 Å", "from_the_defect_Å": 1.56, "in_the_perfect_film": "O at 1.85, 1.85, 1.87 and 1.88 Å; nearest metal Ga at 2.93 Å", "moved_from_there_Å": 0.27, "in_the_perfect_film_in_r²SCAN": {"C_Q_MHz": 9.6, "η": 0.73}, "C_Q_MHz": {"r²SCAN": -16.3, "LAK": -16.1, "HSE06": -16.5}, "η": {"r²SCAN": 0.44, "LAK": 0.45, "HSE06": 0.45}}, {"nucleus": "⁷¹Ga of atom 51", "is": "the nearest metal to an H on metal", "neighbours": "O at 1.83, 1.85, 1.94 and 2.15 Å; H at 1.67 Å; nearest metal Ga at 2.90 Å", "from_the_defect_Å": 1.64, "in_the_perfect_film": "O at 1.81, 1.84, 1.88 and 1.89 Å; nearest metal Ga at 2.82 Å", "moved_from_there_Å": 0.26, "in_the_perfect_film_in_r²SCAN": {"C_Q_MHz": -22.6, "η": 0.56}, "C_Q_MHz": {"r²SCAN": -23.6, "LAK": -23.7, "HSE06": -24.4}, "η": {"r²SCAN": 0.35, "LAK": 0.35, "HSE06": 0.36}}], "other_atoms_within_4_Å": {"columns": "the atom (and its neighbours), its distance from the defect in Å, C_Q in MHz in the perfect film in r²SCAN, the same here in r²SCAN, LAK and HSE06, and η here in r²SCAN", "rows": ["Ga 55 (5 O and 1 H, was 6 O) 1.83 13.2 -11.7 -11.7 -12.0 0.84", "Ga 56 (4 O and 1 H, was 5 O) 1.91 -11.0 15.4 15.8 16.2 0.33", "O 95 (Ga3) 2.29 4.35 5.48 5.13 5.65 0.14", "Ga 48 (4 O, was 5 O) 2.31 9.1 17.3 17.5 17.8 0.62", "O 103 (Ga3, was InGa2) 2.37 -3.16 -3.50 -3.36 -3.61 0.64", "O 140 (Ga3) 2.45 4.90 5.61 5.33 5.77 0.48", "O 113 (Ga3) 2.50 5.26 6.01 5.62 6.19 0.06", "O 88 (Ga3) 2.57 6.54 5.39 5.00 5.61 0.69", "O 74 (InGa2) 2.59 4.97 4.78 4.50 4.92 0.37", "O 118 (In2Ga2) 2.73 -1.50 -1.70 -1.67 -1.73 0.22", "O 138 (In2Ga) 2.78 6.37 5.88 5.43 6.16 0.18", "O 107 (InGa2) 2.81 5.07 5.19 4.91 5.36 0.12", "O 168 (InGa2) 2.84 5.87 5.46 5.04 5.69 0.47", "O 142 (InGa2) 3.07 5.14 5.24 4.89 5.45 0.72", "Ga 42 (4 O) 3.07 20.3 -18.0 -18.0 -18.7 0.51", "In 23 (5 O) 3.28 -194 155 153 163 0.81", "O 96 (In2Ga) 3.30 4.67 4.39 4.00 4.65 0.35", "In 17 (5 O, was 6 O) 3.56 166 204 200 214 0.87", "In 12 (5 O) 3.56 -250 -265 -264 -278 0.52", "Ga 60 (4 O) 3.60 -12.1 15.9 16.0 16.5 0.83", "O 119 (InGa2) 3.69 4.91 4.75 4.49 4.94 0.07", "Ga 31 (5 O) 3.79 -14.2 -14.5 -14.6 -15.0 0.81", "O 108 (Ga3) 3.81 6.08 5.74 5.42 5.90 0.55", "O 123 (Ga3) 3.81 5.63 5.45 5.15 5.58 0.67", "Ga 49 (5 O) 3.97 -17.0 -18.4 -18.5 -19.1 0.67", "Ga 50 (4 O) 4.00 -18.4 -14.3 -14.4 -14.9 0.96"]}, "run_times": ["r²SCAN ground state, with core levels and field gradients, in VASP, 2 runs (180 to 181 atoms): 561 to 780 s each on 16 vCPUs (AMD EPYC).", "LAK ground state, with core levels and field gradients, in VASP (181 atoms): 842 s on 16 vCPUs (Intel Xeon).", "HSE06 ground state, with core levels and field gradients, in VASP (181 atoms): 3,800 s on 16 vCPUs (Intel Xeon)."]}